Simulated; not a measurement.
{"formula": "Sc2PdGa", "space_group": "P4/mmm", "property": "plasma frequency and Fermi velocity", "method": {"name": "r²SCAN", "program": "The DFT code and BoltzTraP2 26.3.1", "known_error": "In our tests on 28 metals, its plasma frequencies missed the measured ones by 13% in the median and were mostly too high, most of all in the magnets Fe and FeSn, at 1.7 and 2.6 times the measured."}, "notes": ["BoltzTraP2 interpolated the bands from 1680 irreducible k-points. The sums over the Fermi surface are at 300 K, without spin–orbit coupling. The plasma frequency is Drude's, unscreened. All electrons are taken to have one mean free path λ, which isn't calculated. Correlations that make electrons heavier are left out."], "structure": {"cell": {"a": 4.673, "c": 3.355}, "sites": [["Sc", "2e", 0, 0.5, 0.5], ["Pd", "1a", 0, 0, 0], ["Ga", "1c", 0.5, 0.5, 0]], "relaxed_in": "r²SCAN", "starting_structure": "a calculated one from the Alexandria database"}, "values": {"plasma_frequency_eV": 4.56, "rms_fermi_velocity_1e5_m_per_s": 5.57, "resistivity_times_mean_free_path_1e-16_ohm_m2": 13.7, "lowest_plasma_frequency_eV": 4.39, "highest_plasma_frequency_eV": 4.87, "resistivity_times_mean_free_path_along_best_axis_1e-16_ohm_m2": 12.1, "resistivity_times_mean_free_path_along_worst_axis_1e-16_ohm_m2": 14.7}, "ground_state": {"method": "r²SCAN", "program": "dft", "energy_above_hull_meV_per_atom": 3, "magnetic_order": "none"}, "notes_on_the_results": {"notes": ["The plasma frequency is 4.39 eV in the ab plane and 4.87 along c, with a root mean square of 4.56. On their own k-mesh, these sums have 0.47 states per eV and atom at the Fermi level.", "The resistivity times λ is 14.7 × 10⁻¹⁶ Ω m² in the ab plane and 12.1 along c, with a harmonic mean of 13.7."]}, "run_times": {"this_property": ["r²SCAN single point with band energies, 6 runs (4 atoms, 588 k-points): from 10 s (bands at 270 k-points) to 21 s (bands at 320 k-points) on 4 vCPUs (Intel Xeon), summing to 97 s.", "r²SCAN single point with band energies (4 atoms, 588 k-points, bands at 1,680 k-points): 10 s on 16 vCPUs (Intel Xeon).", "BoltzTraP2, band interpolation and Boltzmann transport, 4 runs (4 atoms): from 6 s (3 bands, 110 irreducible k-points) to 30 s (5 bands, 1,680 irreducible k-points) on 4 vCPUs (AMD EPYC), summing to 55 s.", "Together these used 13 vCPU-minutes."]}}